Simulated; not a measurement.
{"formula": "Y3Ag3SbS8", "space_group": "R-3m", "property": "electric field gradients and quadrupole couplings", "method": {"name": "r²SCAN", "program": "dft", "known_error": "In our tests on 74 crystals, 83 quadrupole couplings of various elements lay typically 10% from the measured ones, and within 25% four times in five, though small ones can be far off."}, "notes": ["The gradients are for atoms at rest. Vzz is the tensor's principal value of largest size. A coupling is the size of eQVzz/h, for the isotope's tabulated quadrupole moment Q (Stone, IAEA, INDC(NDS)-0833, 2021). A site's number counts its element's sites in the structure's order.", "Spin–orbit coupling is left out, which can move the gradients at and beside Sb. In our tests it moved some heavy elements' by next to nothing, and Bi's in Bi₂Se₃ by over half."], "caution": "Some of these results are doubtful; see the notes after them.", "structure": {"cell": {"a": 7.927, "c": 18.736}, "sites": [["Ag", "9d", 0.5, 0, 0.5], ["Y", "9e", 0.5, 0, 0], ["Sb", "3a", 0, 0, 0], ["S", "6c", 0, 0, 0.2542], ["S", "18h", 0.1596, 0.8404, 0.0782]], "relaxed_in": "r²SCAN", "starting_structure": "a calculated one from the Alexandria database"}, "values": {"sites": {"Ag": {"Vzz_1e21_V_per_m2": 0.61, "asymmetry": 0.35}, "Y": {"Vzz_1e21_V_per_m2": 3.6, "asymmetry": 0.05}, "Sb": {"Vzz_1e21_V_per_m2": -2.99, "asymmetry": 0.0, "Vzz_axis": "along c", "isotope": "121Sb", "quadrupole_coupling_size_MHz": 39.2, "highest_NQR_line_MHz": 11.8}, "S1": {"Vzz_1e21_V_per_m2": 0.01}, "S2": {"Vzz_1e21_V_per_m2": 8.36, "asymmetry": 0.06, "isotope": "33S", "quadrupole_coupling_size_MHz": 14.0, "highest_NQR_line_MHz": 7.02}}}, "ground_state": {"method": "r²SCAN", "program": "dft", "energy_above_hull_meV_per_atom": 56, "magnetic_order": "none"}, "notes_on_the_results": {"notes": ["By Löwdin's projections, Sb's p orbital along the axis of Vzz holds 0.79 electrons, and the two across it 0.77 each on average. These counts move charge from anions to cations, so they compare only between sites with like neighbours, and to about 0.03 electron. In our tests an imbalance of under 0.2 electron followed the gradient poorly.", "At Ag, Y, S1 and S2, a coarser mesh of k-points may change the gradient by up to a quarter, or by 0.04 × 10²¹ V/m² where it is small.", "At S1 the asymmetry comes out as 0.00, and 33S's coupling and highest NQR line as 0.021 and 0.01 MHz. Only Vzz is given as a value, and it shows only that the gradient is near zero, since in a metal so small a one may be mostly the k-mesh's noise.", "The remaining notes are on the crystal's structure and ground state.", "The ground state's Fermi level lies about 0.3 eV below a gap of about 1.8 eV, with 1 hole between them for every 15 atoms."]}, "run_times": {"this_property": ["r²SCAN single point with electric field gradients, 2 runs (15 atoms): 10 s (7×7×7 k-mesh) and 14 s (676 k-points) on 16 vCPUs (AMD EPYC).", "r²SCAN single point (15 atoms, 7×7×7 k-mesh): 16 s on 16 vCPUs (AMD EPYC).", "Together these used 11 vCPU-minutes."]}}